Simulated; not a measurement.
{"formula": "SrCo2(PO4)2·2H2O", "space_group": "C2/m", "property": "band gap", "method": {"name": "HSE06, without phonons or spin–orbit coupling", "program": "dft", "known_error": "In our tests on 44 magnetic insulators of 3d metals, HSE06 missed the measured gap, mostly an edge of absorption, by 0.7 eV on average, and was usually too wide."}, "notes": ["Whether the gap is direct is judged in the zone of the magnetic cell, which is twice as large as the crystal's primitive cell and folds its bands.", "Excitations within a partly filled d shell can absorb light far below this gap.", "The remaining notes are on the crystal's structure and ground state.", "r²SCAN+U can choose the wrong magnetic order, or give one to a crystal that really has none."], "structure": {"cell": {"a": 8.932, "b": 6.115, "c": 7.429, "beta": 114.27}, "sites": [["Sr", "2a", 0, 0, 0], ["Co", "4f", 0.25, 0.25, 0.5], ["H", "4i", 0.071, 0, 0.6357], ["H", "4i", 0.25, 0, 0.7897], ["P", "4i", 0.4119, 0, 0.2197], ["O", "4i", 0.1803, 0, 0.6389], ["O", "4i", 0.294, 0, 1.0021], ["O", "4i", 0.2988, 0, 0.3354], ["O", "8j", 0.0196, 0.2915, 0.2708]], "relaxed_in": "r²SCAN+U (U = 2.3 eV on Co)", "starting_structure": "a calculated one from the Open Quantum Materials Database"}, "values": {"band_gap_eV": 4.62, "gap_type": "direct", "least_direct_gap_eV": 4.62, "sizes_of_the_largest_moments_within_atomic_spheres_μB": {"Co": 2.65}}, "ground_state": {"method": "r²SCAN+U", "program": "dft", "energy_above_hull_meV_per_atom": 9, "band_gap_eV": 3.43, "magnetic_order": "antiferromagnetic"}, "run_times": {"this_property": ["HSE06 single point with band energies (38 atoms, 20 k-points, bands at 8 k-points, spin-polarised): 95 s on 16 vCPUs (Intel Xeon)."]}}